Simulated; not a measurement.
{"series": "AlN with n Zn on cation sites and n Ti on cation sites, in a cell of 48 formula units, as a film at 0% strain", "what_changes": "the number n", "about": "These values are gathered from the members' own records, and the series may have further members that aren't given here. A pair of members is compared in the methods that have both. The methods disagree on it if two put it in opposite orders, each by more than any stated margin, and it's otherwise too close to tell if one is within that margin. Signs are counted likewise. A percentage is null where the mean size is within the margin. Agreement between methods doesn't show that they're right.", "quantities": [{"quantity": "the wurtzite phase's gap, in eV", "methods_and_checks": ["DFT, from structures that the learned potential PET-MAD proposed. Each semilocal functional has its own relaxations, and any other method is a single point on those of r²SCAN+rVV10. A film is a bulk cell, strained from its own composition's stress-free wurtzite phase. The gap counts a defect's level. The nearest checks against measurements follow. The HSE06 gap, against AlScN, AlBN, AlYN and ZnMgO films: 12% off on 13 values (mark 10%); the changes are 39% off; 7 of 8 go the right way. This missed our marks."], "members": [{"member": "n = 0 (Al48N48)", "r²SCAN+rVV10": 4.89, "r²SCAN": 4.9, "PBEsol": 4.11, "LDA": 4.42, "HSE06": 5.63, "G₀W₀@r²SCAN": 6.42}, {"member": "n = 4 (Al40Zn4Ti4N48)", "r²SCAN+rVV10": 2.02, "r²SCAN": 2.02, "PBEsol": 1.76, "LDA": 1.74, "HSE06": 2.98}, {"member": "n = 8 (Al32Zn8Ti8N48)", "r²SCAN+rVV10": 1.57, "r²SCAN": 1.58, "PBEsol": 1.35, "LDA": 1.32, "HSE06": 2.49}], "agreement": {"margin": 0.03, "all methods": {"on_each_member's_sign": {"agree": 3, "disagree": 0}, "on_each_pair's_order": {"agree": 3, "disagree": 0}}, "r²SCAN against r²SCAN+rVV10": {"on_each_member's_sign": {"agree": 3, "disagree": 0}, "on_each_pair's_order": {"agree": 3, "disagree": 0}, "mean_difference": 0.00667, "mean_absolute_difference_as_percent_of_the_mean_size": 0.2, "mean_absolute_difference_in_changes_between_members_as_percent_of_their_mean_size": 0.3}, "PBEsol against r²SCAN+rVV10": {"on_each_member's_sign": {"agree": 3, "disagree": 0}, "on_each_pair's_order": {"agree": 3, "disagree": 0}, "mean_difference": -0.42, "mean_absolute_difference_as_percent_of_the_mean_size": 14.9, "mean_absolute_difference_in_changes_between_members_as_percent_of_their_mean_size": 16.9}, "LDA against r²SCAN+rVV10": {"on_each_member's_sign": {"agree": 3, "disagree": 0}, "on_each_pair's_order": {"agree": 3, "disagree": 0}, "mean_difference": -0.333, "mean_absolute_difference_as_percent_of_the_mean_size": 11.8, "mean_absolute_difference_in_changes_between_members_as_percent_of_their_mean_size": 6.6}, "HSE06 against r²SCAN+rVV10": {"on_each_member's_sign": {"agree": 3, "disagree": 0}, "on_each_pair's_order": {"agree": 3, "disagree": 0}, "mean_difference": 0.873, "mean_absolute_difference_as_percent_of_the_mean_size": 30.9, "mean_absolute_difference_in_changes_between_members_as_percent_of_their_mean_size": 6.6}}}, {"quantity": "the barrier to uniform reversal by the layered hexagonal structure, in meV per formula unit", "methods_and_checks": ["DFT, from structures that the learned potential PET-MAD proposed. Each semilocal functional has its own relaxations, and any other method is a single point on those of r²SCAN+rVV10. A film is a bulk cell, strained from its own composition's stress-free wurtzite phase. A barrier is its top over the starting state, so it leaves out the larger climb from any lower structure on the way. Barriers have no measured values. The nearest checks against measurements follow, for r²SCAN+rVV10. The steepest slope of a uniform reversal's energy against its polarisation, in stress-free cells, against alloy films' coercive fields: 4.0 times as large on 9 values (mark 50%). This missed our marks. In clamped AlScN it's 6 times. Films switch by nuclei and moving walls. That slope's relative changes, against those of coercive fields: the changes are 39% off; 12 of 14 go the right way. This met our marks."], "members": [{"member": "n = 0 (Al48N48)", "r²SCAN+rVV10": 434.9, "r²SCAN": 440.3, "PBEsol": 397.0, "LDA": 405.3, "HSE06": 431.1, "RPA@r²SCAN": 435.8}, {"member": "n = 4 (Al40Zn4Ti4N48)", "r²SCAN+rVV10": 355.5, "r²SCAN": 361.5, "PBEsol": 318.5, "LDA": 323.9, "HSE06": 354.0}, {"member": "n = 8 (Al32Zn8Ti8N48)", "r²SCAN+rVV10": 328.2, "r²SCAN": 334.9, "PBEsol": 293.6, "LDA": 296.7, "HSE06": 331.9}], "agreement": {"margin": 2.0, "all methods": {"on_each_member's_sign": {"agree": 3, "disagree": 0}, "on_each_pair's_order": {"agree": 3, "disagree": 0}}, "r²SCAN against r²SCAN+rVV10": {"on_each_member's_sign": {"agree": 3, "disagree": 0}, "on_each_pair's_order": {"agree": 3, "disagree": 0}, "mean_difference": 6.03, "mean_absolute_difference_as_percent_of_the_mean_size": 1.6, "mean_absolute_difference_in_changes_between_members_as_percent_of_their_mean_size": 1.2}, "PBEsol against r²SCAN+rVV10": {"on_each_member's_sign": {"agree": 3, "disagree": 0}, "on_each_pair's_order": {"agree": 3, "disagree": 0}, "mean_difference": -36.5, "mean_absolute_difference_as_percent_of_the_mean_size": 9.8, "mean_absolute_difference_in_changes_between_members_as_percent_of_their_mean_size": 3.1}, "LDA against r²SCAN+rVV10": {"on_each_member's_sign": {"agree": 3, "disagree": 0}, "on_each_pair's_order": {"agree": 3, "disagree": 0}, "mean_difference": -30.9, "mean_absolute_difference_as_percent_of_the_mean_size": 8.3, "mean_absolute_difference_in_changes_between_members_as_percent_of_their_mean_size": 1.9}, "HSE06 against r²SCAN+rVV10": {"on_each_member's_sign": {"agree": 3, "disagree": 0}, "on_each_pair's_order": {"agree": 3, "disagree": 0}, "mean_difference": -0.533, "mean_absolute_difference_as_percent_of_the_mean_size": 0.8, "mean_absolute_difference_in_changes_between_members_as_percent_of_their_mean_size": 7.0}}}, {"quantity": "the barrier on the lowest free path found, in meV per formula unit", "methods_and_checks": ["DFT, from structures that the learned potential PET-MAD proposed. Each semilocal functional has its own relaxations, and any other method is a single point on those of r²SCAN+rVV10. A film is a bulk cell, strained from its own composition's stress-free wurtzite phase. A barrier is its top over the starting state, so it leaves out the larger climb from any lower structure on the way. On a free path the rows of atoms needn't reverse in step, so its barrier depends on the cell's size. The main method is r²SCAN+rVV10. The other methods have only the saddle that is highest in the main one. Barriers have no measured values. The nearest checks against measurements follow, for r²SCAN+rVV10. The steepest slope of a uniform reversal's energy against its polarisation, in stress-free cells, against alloy films' coercive fields: 4.0 times as large on 9 values (mark 50%). This missed our marks. In clamped AlScN it's 6 times. Films switch by nuclei and moving walls. That slope's relative changes, against those of coercive fields: the changes are 39% off; 12 of 14 go the right way. This met our marks."], "members": [{"member": "n = 0 (Al48N48)", "r²SCAN+rVV10": 95.9, "r²SCAN": 92.2, "PBEsol": 93.6, "LDA": 97.3, "HSE06": 93.0}, {"member": "n = 4 (Al40Zn4Ti4N48)", "r²SCAN+rVV10": 81.8, "r²SCAN": 78.2, "PBEsol": 79.2, "LDA": 82.7, "HSE06": 78.0}, {"member": "n = 8 (Al32Zn8Ti8N48)", "r²SCAN+rVV10": 91.1, "r²SCAN": 87.7, "PBEsol": 87.0, "LDA": 90.5, "HSE06": 88.1}], "agreement": {"margin": 2.0, "all methods": {"on_each_member's_sign": {"agree": 3, "disagree": 0}, "on_each_pair's_order": {"agree": 3, "disagree": 0}}, "r²SCAN against r²SCAN+rVV10": {"on_each_member's_sign": {"agree": 3, "disagree": 0}, "on_each_pair's_order": {"agree": 3, "disagree": 0}, "mean_difference": -3.57, "mean_absolute_difference_as_percent_of_the_mean_size": 4.0, "mean_absolute_difference_in_changes_between_members_as_percent_of_their_mean_size": 2.1}, "PBEsol against r²SCAN+rVV10": {"on_each_member's_sign": {"agree": 3, "disagree": 0}, "on_each_pair's_order": {"agree": 3, "disagree": 0}, "mean_difference": -3.0, "mean_absolute_difference_as_percent_of_the_mean_size": 3.3, "mean_absolute_difference_in_changes_between_members_as_percent_of_their_mean_size": 12.8}, "LDA against r²SCAN+rVV10": {"on_each_member's_sign": {"agree": 3, "disagree": 0}, "on_each_pair's_order": {"agree": 3, "disagree": 0}, "mean_difference": 0.567, "mean_absolute_difference_as_percent_of_the_mean_size": 1.1, "mean_absolute_difference_in_changes_between_members_as_percent_of_their_mean_size": 14.2}, "HSE06 against r²SCAN+rVV10": {"on_each_member's_sign": {"agree": 3, "disagree": 0}, "on_each_pair's_order": {"agree": 3, "disagree": 0}, "mean_difference": -3.23, "mean_absolute_difference_as_percent_of_the_mean_size": 3.6, "mean_absolute_difference_in_changes_between_members_as_percent_of_their_mean_size": 6.4}}}, {"quantity": "the polarisation that reverses by the layered hexagonal structure, in μC/cm²", "methods_and_checks": ["DFT, from structures that the learned potential PET-MAD proposed. Each semilocal functional has its own relaxations, and any other method is a single point on those of r²SCAN+rVV10. A film is a bulk cell, strained from its own composition's stress-free wurtzite phase. The nearest checks against measurements follow, for r²SCAN+rVV10. The polarisation, against the remanent one of AlScN, AlBN, AlYN, AlGdN, GaScN and ZnMgO films: 7% off on 15 values (mark 10%); the changes are 37% off; 6 of 6 go the right way. This met our marks."], "members": [{"member": "n = 0 (Al48N48)", "r²SCAN+rVV10": 134.9, "r²SCAN": 134.7, "PBEsol": 133.8, "LDA": 136.0}, {"member": "n = 4 (Al40Zn4Ti4N48)", "r²SCAN+rVV10": 130.6, "r²SCAN": 130.4, "PBEsol": 129.5, "LDA": 131.5}, {"member": "n = 8 (Al32Zn8Ti8N48)", "r²SCAN+rVV10": 128.8, "r²SCAN": 128.6, "PBEsol": 128.0, "LDA": 129.8}], "agreement": {"margin": 0.3, "all methods": {"on_each_member's_sign": {"agree": 3, "disagree": 0}, "on_each_pair's_order": {"agree": 3, "disagree": 0}}, "r²SCAN against r²SCAN+rVV10": {"on_each_member's_sign": {"agree": 3, "disagree": 0}, "on_each_pair's_order": {"agree": 3, "disagree": 0}, "mean_difference": -0.2, "mean_absolute_difference_as_percent_of_the_mean_size": 0.2, "mean_absolute_difference_in_changes_between_members_as_percent_of_their_mean_size": 0.0}, "PBEsol against r²SCAN+rVV10": {"on_each_member's_sign": {"agree": 3, "disagree": 0}, "on_each_pair's_order": {"agree": 3, "disagree": 0}, "mean_difference": -1.0, "mean_absolute_difference_as_percent_of_the_mean_size": 0.8, "mean_absolute_difference_in_changes_between_members_as_percent_of_their_mean_size": 4.9}, "LDA against r²SCAN+rVV10": {"on_each_member's_sign": {"agree": 3, "disagree": 0}, "on_each_pair's_order": {"agree": 3, "disagree": 0}, "mean_difference": 1.0, "mean_absolute_difference_as_percent_of_the_mean_size": 0.8, "mean_absolute_difference_in_changes_between_members_as_percent_of_their_mean_size": 3.3}}}]}